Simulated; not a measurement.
{"formula": "Y5Ir2In4", "space_group": "Pbam", "property": "surface energy and work function", "of": {"face": "(1 1 0)", "terminations": ["half a plane of In, with YIr at 0.53 Å beneath it as cut", "half a plane of In, with In at 1.07 Å beneath it as cut"]}, "method": {"name": "r²SCAN on a slab", "program": "dft", "known_error": "In our r²SCAN tests, work functions were 0.2 eV too low on average and up to 0.7 (37 faces of 16 crystals), and five elements' mean surface energies within 21% of measurement; compounds' are untested."}, "notes": ["The surface stress is rough: in our test on one face of a metal, it went from 0.8 to 1.9 N/m with the mesh and the thickness.", "The cut leaves half of one plane on each side, and a face that ends in a whole plane can have very different values.", "The slab's two sides differ, so its energy and stress are their means, and any pair of numbers is in the order of the terminations.", "The slab is bare and stoichiometric. A learned potential (PET-OMat) chose its cut and starting positions, from which r²SCAN relaxed it, with its middle held. A reconstruction may have been missed, and no other thickness was tried.", "The values leave out spin–orbit coupling."], "structure": {"cell": {"a": 8.046, "b": 18.148, "c": 3.638}, "sites": [["Y", "2a", 0, 0, 0], ["Y", "4g", 0.1132, 0.4117, 0], ["Y", "4g", 0.2398, 0.2219, 0], ["Ir", "4h", 0.0129, 0.3041, 0.5], ["In", "4h", 0.0728, 0.8505, 0.5], ["In", "4h", 0.2093, 0.5687, 0.5]], "relaxed_in": "r²SCAN", "starting_structure": "a calculated one from the Materials Cloud three-dimensional crystals database, as copied in the data set Massive Atomic Diversity", "slab": {"atoms": 44, "thickness_A": 14.7, "surface_cell": {"a": 3.64, "b": 19.85, "gamma": 90.0}}}, "values": {"mean_surface_energy_J_per_m2": 1.21, "work_function_eV": [3.8, 3.8], "mean_tensile_surface_stress_averaged_over_directions_N_per_m": 0.3, "outer_atoms_move_out_from_slab_middle_A": [{"In": -0.01}, {"In": -0.11}]}, "ground_state": {"method": "r²SCAN", "program": "dft", "energy_above_hull_meV_per_atom": 0, "magnetic_order": "none"}, "notes_on_the_results": {"notes": ["The cut breaks 19.4 Y–In (3.19 to 3.47 Å), 5.5 Y–Ir (2.89 to 2.98 Å), 4.2 Ir–In (2.89 to 3.44 Å), 4.2 Y–Y (3.50 to 3.59 Å) and 2.8 In–In (3.27 Å) bonds per nm², for the two new faces together.", "Another cut of this face gives 1.23 J/m², as the mean of its two sides."]}, "run_times": {"this_property": ["The learned potential PET-OMat, first guess at the structure, which DFT may not use (22 atoms): 11 s on 4 vCPUs (AMD EPYC).", "The learned potential PET-OMat, screening and relaxations of candidate slabs, 3 runs (at most 112 atoms): from 46 s (1 face) to 4.3 min (14 faces) on 16 vCPUs, summing to 6.3 min.", "r²SCAN relaxation in a fixed cell, 6 runs (cell with vacuum): from 57 s (44 atoms, 30 k-points, 5 steps) to 4.8 min (88 atoms, 10 k-points, 6 steps) on 16 vCPUs, summing to 14 min.", "r²SCAN single point, 11 runs: from 44 s (22 atoms, 405 k-points) to 3.4 min (88 atoms, 24 k-points, cell with vacuum) on 16 vCPUs, summing to 16 min.", "Together these used 9.9 vCPU-hours.", "These runs were for 6 cuts of its faces together."]}}